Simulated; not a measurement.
{"formula": "CeO2", "space_group": "Fm-3m", "property": "lattice thermal conductivity", "of": {"temperature_K": 300}, "method": {"name": "the phonons' Boltzmann equation with three-phonon, four-phonon and isotope scattering, and wave-like tunnelling between branches, on forces from r²SCAN", "program": "The DFT code, phono3py 4.13 and FourPhonon 1.3, with our own scripts for the force constants", "known_error": "In our test of r²SCAN near 300 K on 44 crystals that are bonded in three dimensions, it lay typically 13% above single crystals' measured values and 50% above polycrystals', and one in ten was off by a factor of 2."}, "notes": ["The conductivity is a mean over directions, for the perfect lattice as it is at 0 K, whether or not that survives to this temperature.", "The force constants were fitted to the forces in 70 randomly displaced supercells, with Born charges found by perturbation theory with r²SCAN.", "The strongest bonds set the cubic forces' share, which says little of a loosely held atom.", "The carriers' medians are weighted by the heat that each mode carries, and that of the free path needn't be the product of the other two. These medians follow whichever modes still carry the heat, so more scattering can raise them.", "Branches are counted from the lowest at each wavevector.", "The phonons' mesh has 4,913 wavevectors, and a listed mode's share of the heat is that of all its equivalent wavevectors together. The modes nearest Γ also stand for the longer waves that the mesh misses, so their shares, and those of the lowest frequencies, depend on the mesh.", "Tunnelling between branches is in the conductivity, and is left out of the shares of the heat and of the medians. Tunnelling isn't calculated again for any figure in grains, with one isotope or without four-phonon scattering.", "The grains' walls are taken to scatter every phonon.", "Wavevectors q are in the reciprocal axes of the conventional cell.", "The remaining notes are on the crystal's structure and ground state.", "The gap in r²SCAN is typically 20 to 30% too narrow, by our tests."], "structure": {"cell": {"a": 5.438}, "sites": [["Ce", "4a", 0, 0, 0], ["O", "8c", 0.25, 0.25, 0.25]], "relaxed_in": "r²SCAN", "starting_structure": "a measured one from the Crystallography Open Database"}, "values": {"conductivity_W_per_m_K": 14, "isotopically_pure_conductivity_W_per_m_K": 14, "conductivity_in_100_nm_grains_W_per_m_K": 11, "lattice_thermal_diffusivity_mm2_per_s": 5.4, "isochoric_heat_capacity_MJ_per_m3_K": 2.56, "heat_carriers": {"median_free_path_nm": 9.2, "median_speed_km_per_s": 3.8, "median_lifetime_ps": 3.5, "percent_of_heat_capacity_that_carries_half_the_heat": 7.8}, "frequency_below_which_heat_is_carried_cm-1": {"50%": 128, "90%": 331}, "percent_of_heat_by_frequency_cm-1": {"0 to 50": 17, "50 to 100": 21, "100 to 150": 19, "150 to 200": 10, "200 to 250": 6, "250 to 300": 12, "300 to 350": 8, "350 to 400": 5, "over 400": 3}, "percent_of_heat_by_branch": {"1": 17, "2": 27, "3": 24, "4": 7, "5": 11, "6": 10, "7 to 9": 5}, "modes_that_carry_the_most_heat": [{"branch": 3, "at": "q = (1/17, 1/17, 1/17)", "equivalent_wavevectors": 8, "frequency_cm-1": 38, "speed_km_per_s": 6.0, "lifetime_ps": 39, "percent_of_heat": 3.2}, {"branch": 2, "at": "q = (1/17, 1/17, 1/17)", "equivalent_wavevectors": 8, "frequency_cm-1": 24, "speed_km_per_s": 3.8, "lifetime_ps": 74, "percent_of_heat": 2.4}, {"branch": 1, "at": "q = (1/17, 1/17, 1/17)", "equivalent_wavevectors": 8, "frequency_cm-1": 24, "speed_km_per_s": 3.8, "lifetime_ps": 74, "percent_of_heat": 2.4}, {"branch": 3, "at": "q = (3/17, 1/17, 1/17)", "equivalent_wavevectors": 24, "frequency_cm-1": 78, "speed_km_per_s": 6.4, "lifetime_ps": 10.0, "percent_of_heat": 2.0}, {"branch": 2, "at": "q = (3/17, 1/17, 1/17)", "equivalent_wavevectors": 24, "frequency_cm-1": 41, "speed_km_per_s": 3.8, "lifetime_ps": 25, "percent_of_heat": 1.8}, {"branch": 3, "at": "q = (2/17, 2/17, 0)", "equivalent_wavevectors": 12, "frequency_cm-1": 63, "speed_km_per_s": 6.0, "lifetime_ps": 17, "percent_of_heat": 1.6}, {"branch": 3, "at": "q = (2/17, 0, 0)", "equivalent_wavevectors": 6, "frequency_cm-1": 51, "speed_km_per_s": 6.9, "lifetime_ps": 20, "percent_of_heat": 1.6}, {"branch": 1, "at": "q = (3/17, 1/17, 1/17)", "equivalent_wavevectors": 24, "frequency_cm-1": 37, "speed_km_per_s": 3.2, "lifetime_ps": 28, "percent_of_heat": 1.4}], "heat_capacity_weighted_anharmonic_linewidth_percent_of_frequency": 2.2, "cubic_forces_at_classical_thermal_displacements_percent_of_harmonic": 12, "four_phonon_percent_of_heat_carrying_phonons_scattering": 5, "tunnelling_percent_of_conductivity": 4}, "measured": ["The measured thermal conductivity of the lattice is 14.1 W/(m K), at room temperature, on a polycrystal about 95% dense (quoted by Malakkal et al., Scientific Reports, 2019).", "Defects scatter too, so a real sample's value tends to lie below a perfect crystal's.", "Measured: thermal conductivity 10.8 W/(m K) (300 K).", "Measured: thermal conductivity 11.5 W/(m K) (ceramic, 311 K, not fully dense, bulk density 6.20 g/cm3, high vacuum apparatus).", "Measured: thermal conductivity 12.1 W/(m K) (ceramic, 99+% pure, density 7.0 g/cm3)."], "ground_state": {"method": "r²SCAN", "program": "dft", "energy_above_hull_meV_per_atom": 0, "magnetic_order": "none"}, "notes_on_the_results": {"notes": ["The conductivity would be 5% higher without four-phonon scattering, and 1% lower in the relaxation-time approximation.", "Our own correction for the longest sound waves, which phono3py's mesh samples poorly, gives 6% of the conductivity.", "A separate calculation of its harmonic spectrum, by frozen waves, found no imaginary mode at its own wavevectors."]}, "run_times": {"this_property": ["Drawing of randomly displaced supercells: 1 s on 4 vCPUs (AMD EPYC).", "r²SCAN single point, 74 runs: from 10 s (18 atoms, 2×2×2 k-mesh) to 1.8 min (30 atoms, 24 k-points) on 4 vCPUs, summing to 36 min.", "r²SCAN DFPT permittivity and Born charges with their ground state (3 atoms, 7×7×7 k-mesh, 8×8×8 k-mesh for the field's response in a reduced basis): 68 s on 4 vCPUs (Intel Xeon).", "phono3py and FourPhonon, phonon Boltzmann transport with three-phonon scattering and randomly sampled four-phonon processes, after a fit of force constants to given forces (3 atoms, 4,913 three-phonon q-points): 94 s on 16 vCPUs (AMD EPYC).", "Together these used 2.9 vCPU-hours."]}}